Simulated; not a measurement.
{"material": "amorphous Co₅₀Fe₂₁Si₁₇Nb₁₂", "nominal_atomic_percent": {"Co": 50.0, "Fe": 21.0, "Nb": 12.0, "Si": 17.0}, "how_its_cells_were_made": "The learned potential PET-OMat-S 1.0 cooled 4 melts of about 100 atoms (starting temperature 1700 to 2100 K) at 19 to 23 K/ps, with its pressure corrected to DFT's, to 45% of their starting temperature, and then to 300 K in a few ps. VASP, in r²SCAN at one k-point, with collinear spin from a ferromagnetic start, then relaxed each glass's atoms and volume at 0 K. So fast a quench leaves more disorder than a real glass has, and the composition may really crystallise or unmix.", "cell": "Number 2 of 4. One cell's values scatter about the glass's.", "atoms_in_the_cell": {"Co": 50, "Fe": 21, "Nb": 12, "Si": 17}, "structure": {"method": "A learned potential's quench, relaxed in r²SCAN by VASP.", "cubic_cell_side_angstrom": 10.651, "positions_angstrom": {"Co": [[1.75, 6.59, 2.83], [2.96, 0.27, 3.26], [3.69, 2.53, 2.77], [10.22, 1.98, 9.85], [1.79, 1.11, 8.84], [1.82, 4.45, 6.12], [3.73, 8.38, 6.34], [1.88, 5.24, 8.58], [10.58, 4.71, 10.05], [8.27, 7.83, 1.96], [8.85, 9.97, 2.88], [5.93, 3.36, 6.27], [1.81, 3.25, 10.65], [1.54, 1.85, 4.67], [10.59, 6.96, 0.97], [0.07, 3.79, 3.88], [3.98, 9.98, 8.17], [8.81, 4.91, 5.06], [10.13, 9.34, 0.91], [7.71, 1.41, 2.85], [9.63, 6.01, 3.07], [3.87, 3.81, 7.5], [7.83, 0.99, 9.32], [6.71, 5.53, 5.43], [4.47, 5.03, 5.47], [10.25, 8.49, 6.91], [3.13, 0.26, 5.97], [1.55, 7.07, 7.03], [8.56, 5.99, 9.0], [5.48, 1.16, 2.07], [3.83, 6.97, 1.06], [0.62, 10.58, 2.86], [3.11, 4.58, 1.65], [8.37, 3.82, 2.92], [3.27, 0.9, 0.72], [5.05, 7.86, 8.29], [4.34, 5.87, 3.25], [10.34, 5.14, 7.47], [10.01, 9.88, 4.97], [9.91, 2.89, 1.38], [8.62, 3.5, 9.46], [3.73, 2.84, 5.18], [6.1, 9.79, 6.36], [3.59, 8.17, 3.28], [4.76, 3.06, 0.65], [5.57, 7.59, 4.52], [1.45, 2.32, 2.32], [8.09, 2.59, 5.11], [9.35, 1.9, 7.59], [3.68, 6.17, 7.32]], "Fe": [[4.7, 1.42, 7.38], [8.65, 10.29, 7.05], [9.9, 1.52, 3.87], [5.98, 2.87, 8.77], [7.91, 8.35, 8.18], [10.47, 8.22, 3.07], [5.71, 5.2, 1.41], [5.29, 0.87, 10.12], [8.05, 4.06, 7.26], [2.8, 7.65, 9.19], [7.13, 6.08, 3.16], [6.49, 9.66, 3.39], [1.72, 9.4, 7.57], [0.95, 0.77, 0.62], [5.92, 5.41, 7.73], [0.44, 0.64, 6.52], [0.25, 7.19, 9.09], [5.81, 7.74, 2.07], [4.48, 9.02, 10.43], [0.64, 4.73, 1.83], [0.74, 3.17, 8.25]], "Nb": [[8.56, 5.35, 0.89], [6.36, 7.21, 10.28], [5.58, 1.29, 4.68], [7.18, 2.57, 0.72], [10.15, 10.17, 9.18], [1.97, 8.77, 1.45], [5.91, 3.65, 3.46], [8.21, 8.02, 4.7], [0.2, 6.37, 5.11], [7.12, 9.9, 0.66], [4.12, 5.09, 9.81], [1.68, 9.07, 4.72]], "Si": [[7.92, 0.18, 4.89], [1.85, 6.06, 0.19], [4.45, 9.68, 4.61], [3.59, 2.44, 9.39], [9.18, 0.76, 0.93], [2.35, 4.3, 3.84], [2.85, 6.62, 4.99], [6.74, 4.73, 9.87], [10.34, 3.21, 6.02], [2.3, 9.88, 9.86], [4.53, 9.8, 1.89], [6.34, 7.47, 6.58], [8.87, 7.9, 10.33], [7.11, 1.5, 7.05], [2.36, 2.19, 6.87], [6.25, 9.88, 8.74], [8.66, 6.52, 6.8]]}}, "density": {"method": "The volume that VASP's r²SCAN gave after the learned potential's quench.", "known_error": "Against 31 measured amorphous metals it was 3% high on average, and its root-mean-square error in a change was 9%.", "g_per_cm3": 7.85}}